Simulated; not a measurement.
{"formula": "KNbOCl4", "space_group": "C2", "property": "effective masses", "method": {"name": "r²SCAN+rVV10 without spin–orbit coupling or phonons, as the bare bands' conductivity masses, averaged over each edge's carriers at 300 K", "program": "The DFT code and BoltzTraP2 26.3.1", "known_error": "We have no test on bands as narrow as its holes', whose masses depend strongly on the functional, and whose real carriers often hop as small polarons, while in our tests the electrons' masses of 12 semiconductors were 8% off HSE06's."}, "notes": ["The layers lie in the bc plane.", "A carrier's mass is the harmonic mean over directions.", "The distance to the next band is the least at one k-point, among the states within 0.1 eV of the edge.", "Coordinates of k are in the reciprocal axes of the conventional cell.", "The remaining notes are on the crystal's structure and ground state.", "The gap of a halide in r²SCAN+rVV10 is typically 25 to 35% too narrow, by our tests."], "values": {"electron_mass_mₑ": 2.5, "electron_masses_by_direction_mₑ": {"at 4° from c": 0.97, "along b": 8.1, "at 4° from the normal to the bc plane": 20}, "electron_mass_within_layers_mₑ": 1.8, "electron_density_of_states_mass_mₑ": 4.1, "effective_density_of_conduction_states_at_300_K_per_cm3": 2.1e+20, "conduction_bottom_at": "zone-boundary point k = (1, 0, 0)", "distance_to_the_next_conduction_band_eV": 0.55, "hole_mass_mₑ": 4.4, "hole_masses_by_direction_mₑ": {"at 4° from c": 2.1, "at 4° from the normal to the bc plane": 5.5, "along b": 31}, "hole_mass_within_layers_mₑ": 4.0, "hole_density_of_states_mass_mₑ": 13, "effective_density_of_valence_states_at_300_K_per_cm3": 1.1e+21, "valence_top_at": "near k = (0.74, 0.19, 0.05)", "distance_to_the_next_valence_band_eV": 0.0}, "structure": {"cell": {"a": 12.165, "b": 3.996, "c": 7.144, "beta": 107.76}, "sites": [["K", "2a", 0, 0, 0], ["Nb", "2b", 0, 0.5613, 0.5], ["O", "2b", 0, 1.0016, 0.5], ["Cl", "4c", 0.1415, 0.493, 0.3334], ["Cl", "4c", 0.1463, 0.4933, 0.8106]], "relaxed_in": "r²SCAN+rVV10", "starting_structure": "a calculated one, made by putting other elements into a structure from the Materials Project or the Crystallography Open Database and relaxing it with the learned potential PET-OMat"}, "ground_state": {"method": "r²SCAN+rVV10", "program": "dft", "energy_above_hull_meV_per_atom": 0, "magnetic_order": "none"}, "run_times": {"this_property": ["r²SCAN+rVV10 single point with band energies, 2 runs (7 atoms, 72 k-points): 6 s (bands at 1 k-point) and 13 s (bands at 109 k-points) on 4 vCPUs (AMD EPYC).", "r²SCAN+rVV10 single point with band energies, 4 runs (7 atoms, 72 k-points): from 7 s (bands at 263 k-points) to 11 s (bands at 301 k-points) on 16 vCPUs (AMD EPYC), summing to 38 s.", "BoltzTraP2, band interpolation and Boltzmann transport (7 atoms, 6 bands, 645 irreducible k-points): 12 s on 4 vCPUs (Intel Xeon).", "Together these used 12 vCPU-minutes."]}}